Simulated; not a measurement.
{"step": "SiHCH3* → CH3* + SiH*", "face": "C49-TiSi₂(021)", "about": "Part of a network of reactions for the thermal atomic layer deposition of TiSi2 on itself. The slab was cut from the crystal at rev-vdW-DF2's lattice (a = 3.537, b = 13.585, c = 3.572 Å), and is 8.6 Å thick, with its lowest 56% of atoms held and Si outermost. In rev-vdW-DF2 it had the lowest surface energy, by only 0.1%, of 34 endings of 9 low-index faces that aren't polar, each in its smallest cell, at chemical potentials midway between those of the film's equilibria with its two neighbouring solids. In rev-vdW-DF2's tests of this slab with Cl, CO and an adatom, a finer k-mesh than the energies' moved an energy of adsorption by up to 0.010 eV (0.7%), a wider cell (where the site was the same) by 0.01 eV (0.8%), and more held layers by 0.04 eV (3.3%), where the percentages are of those energies' mean size. By rev-vdW-DF2's static energies this ending would take up more Si even at the film's Si-poor limit, so a lone fragment here binds to a face that would probably be partly covered. The solid TiSi2 of a cycle's reactions is the usual form, against which this one's static energy is -0.015 eV an atom in rev-vdW-DF2. The film is taken to be this form of the crystal, though it may grow in another, or be amorphous.", "method": "Plane-wave PAW DFT in our DFT code. rev-vdW-DF2 made the structures and vibrations, from starts that learned potentials proposed, and r²SCAN+rVV10, optB88-vdW and RPBE are single points on those structures. optB88-vdW is close kin to rev-vdW-DF2, so their agreement shows little, and RPBE has no dispersion, so it binds large fragments too weakly. A star marks what is adsorbed. Each fragment is alone in its cell on a clean face, where a film that grows is crowded and rough. Energies are electronic, with no zero-point energy unless they say so. The slab is Ti30Si60, with its lowest 50 atoms held, in a cell of 1.36 nm² by 25 Å, with a dipole correction. Its k-mesh is 2×2 shifted for structures and 3×3 for energies, which are extrapolated from a Gaussian smearing of 0.2 eV. Each energy had a search for lower electronic states. rev-vdW-DF2's also tested for a magnet, and the other methods have spin only where it found one. Wavenumbers are with the slab held still, so by the reduced mass the stretch of a bond to one of its atoms is too low, by up to about half where that atom is much the lighter. Reactants and products are each at their lowest found, and apart, from runs that aren't among those timed here. Atoms count as bonded within 1.22 times the sum of their covalent radii plus 0.1 Å, and hollows of different stacking aren't told apart.", "search": "The learned potential PET-MAD began 18 scans and 40 guesses with the bonds half made, and refined the lowest, which it also tried at 24 other places. Another learned potential climbed from 32 copies of the lowest tops. DFT tried 3 of the lowest paths, and a lower one may exist. Moves between sites and conformers are taken to be faster than the step. One calculator jumped between all these structures, which is the likely cause of any warning on its trajectory's energy.", "known_errors": ["Against 15 barriers of small molecules on Ru, Rh, Ir and NiAl, derived from measurements (three are those of functionals that match molecular beams, one of them RPBE), the mean absolute error was 0.41 eV (46% of the mean size) in rev-vdW-DF2, 0.50 (55%) in r²SCAN+rVV10, 0.35 (39%) in optB88-vdW and 0.16 (18%) in RPBE. On average rev-vdW-DF2 put the 7 from the gas 0.56 eV (77%) too low, the 5 splittings on the surface 0.29 eV (31%) too low and the 3 recombinations 0.28 eV (22%) too high. In rev-vdW-DF2, 29 differences between them of over 0.2 eV (0.87 on average) were 58% off, and 86% had the right sign. So rev-vdW-DF2 missed our pass mark (0.2 eV and 25%, with differences under 50% off and 85% right in sign). RPBE met it. Trends between faces are barely tested. No measured case had a halogen, a precursor or a large ligand, or was on Mo or a silicide.", "A random 162 steps were searched again on PET-MAD alone, about three times as hard and from another seed. In rev-vdW-DF2 its top was over 0.1 eV lower (about 14% of a typical barrier) in 24, and that much higher in 11. Only 10 of the lower ones were converged saddles that lead to the products, and those were at most 0.5 eV lower.", "As a test of the program alone, VASP made r²SCAN+rVV10 single points on the same structures for 1099 steps of smaller fragments without spin. Its barriers differed from our DFT code's by a mean 0.004 eV (0.6% of their mean size), and by at most 0.03."], "outcome": "The top is a saddle that was converged on DFT's forces, with a negative curvature along its mode. DFT relaxations from its two sides gave the structures before and after it. Those could stop at 0.05 eV/Å, so either may be a shelf and no true minimum.", "top_above_the_reactants_eV": {"rev-vdW-DF2": 1.17, "r²SCAN+rVV10": 1.26, "optB88-vdW": 1.2, "RPBE": 1.22, "range": "0.09 eV, 7% of their mean size (0.09 eV without RPBE)"}, "reaction_energy_eV": {"rev-vdW-DF2": -0.43, "r²SCAN+rVV10": -0.45, "optB88-vdW": -0.36, "RPBE": -0.31, "range": "0.14 eV, 36% of their mean size (0.09 eV without RPBE)", "signs": "agree"}, "rates": {"about": "By transition-state theory, at kT/h over the highest in free energy of the top and the two sides, with no tunnelling, diffusion or count of equivalent paths. Where two fragments meet, a constant is per site, and is to be multiplied by both coverages. The adsorbate's atoms vibrate harmonically on a rigid slab, with imaginary modes and those under 50 cm⁻¹ raised to that, which understates the entropy of what is loosely bound.", "°C": [200, 300, 400], "forward": {"rev-vdW-DF2_zero_point_change_to_the_top_eV": -0.04, "rev-vdW-DF2_prefactor_over_the_top_at_300_°C_per_s": "2.6e+12", "log10_rate_constant_per_s": {"rev-vdW-DF2": [0.3, 2.5, 4.0], "r²SCAN+rVV10": [-0.6, 1.7, 3.3], "optB88-vdW": [0.0, 2.2, 3.8], "RPBE": [-0.2, 2.1, 3.6], "range": [0.9, 0.8, 0.7], "range_without_RPBE": [0.9, 0.8, 0.7]}}, "backward": {"rev-vdW-DF2_zero_point_change_to_the_top_eV": -0.02, "rev-vdW-DF2_prefactor_over_the_top_at_300_°C_per_s": "5.8e+12", "log10_rate_constant_per_s": {"rev-vdW-DF2": [-4.2, -1.2, 0.9], "r²SCAN+rVV10": [-5.3, -2.2, 0.1], "optB88-vdW": [-3.7, -0.8, 1.2], "RPBE": [-3.4, -0.5, 1.5], "range": [1.9, 1.7, 1.4], "range_without_RPBE": [1.6, 1.4, 1.1]}}}, "in_rev-vdW-DF2": {"apart": {"SiHCH3*": "Si to 2 Si and 2 Ti; H to 1 Ti", "CH3*": "C to 1 Si; H to 1 Ti", "SiH*": "Si to 4 Si and 2 Ti"}, "along_the_path": {"before": {"eV_against_the_top_on_the_structures_mesh": -1.03, "parting_C1–Si5_Å": 1.89, "bonded": "Si to 2 Si"}, "top": {"eV_against_the_top_on_the_structures_mesh": 0.0, "parting_C1–Si5_Å": 2.17, "bonded": "C to 1 Si; Si to 2 Si and 1 Ti"}, "after": {"eV_against_the_top_on_the_structures_mesh": -1.15, "parting_C1–Si5_Å": 4.09, "bonded": "C to 1 Si; H to 1 Ti; Si to 2 Si and 2 Ti"}}, "at_the_top": {"bonds_to_the_slab_Å": {"C1–Si(s)": [2.19], "Si5–Si(s)": [2.33, 2.46], "Si5–Ti(s)": [2.51]}, "own_bonds_Å": {"C1–H2": 1.11, "C1–H3": 1.1, "C1–H4": 1.1, "C1–Si5": 2.17, "Si5–H6": 1.5}, "bader_charge_e": -0.35, "bader_charges_e": {"C1": -0.72, "H2": 0.07, "H3": 0.06, "H4": 0.05, "Si5": 0.81, "H6": -0.61}, "work_function_eV": {"clean": 4.95, "with_it": 4.55}, "d_band_centre_of_the_bonded_atoms_when_clean_eV": 1.01, "largest_move_of_a_slab_atom_Å": 0.2, "wavenumbers_cm-1": "261i 104 152 211 246 302 375 488 580 685 749 1191 1360 1370 2070 2896 2935 3029", "structure_Å": "C1 0.00 0.00 1.77; H2 1.06 -0.18 1.52; H3 -0.21 -0.81 2.49; H4 -0.08 0.98 2.26; Si5 -2.03 -0.35 1.06; H6 -2.58 0.03 2.41; Si(s) -0.12 0.14 -0.42; Ti(s) -2.65 -0.01 -1.35; Si(s) -2.32 -2.49 0.18"}}, "run_times": ["a search for a fragment's poses with the learned potential PET-MAD (96 atoms): 191 s on 16 vCPUs (Intel Xeon).", "a search for a step's saddles with the learned potential PET-MAD (96 atoms): 1,363 s on 16 vCPUs (Intel Xeon).", "rev-vdW-DF2 search for a saddle and its ends in our DFT code, with the learned potential PET-MAD choosing the steps (96 atoms): 1,952 s on 16 vCPUs (Intel Xeon).", "rev-vdW-DF2 relaxation of a slab in our DFT code (90 atoms): 52 s on 16 vCPUs (Intel Xeon).", "rev-vdW-DF2 single point on a slab in our DFT code, with a search for lower electronic states, 3 runs (90 to 96 atoms): 31 to 295 s each on 16 vCPUs (AMD EPYC, Intel Xeon).", "r²SCAN+rVV10 single point on a slab in our DFT code, with a search for lower electronic states, 2 runs (90 to 96 atoms): 119 to 160 s each on 16 vCPUs (AMD EPYC, Intel Xeon).", "optB88-vdW single point on a slab in our DFT code, with a search for lower electronic states, 2 runs (90 to 96 atoms): 33 to 86 s each on 16 vCPUs (AMD EPYC, Intel Xeon).", "RPBE single point on a slab in our DFT code, with a search for lower electronic states, 2 runs (90 to 96 atoms): 44 to 66 s each on 16 vCPUs (AMD EPYC).", "searches for saddles and their ends with a learned potential, and not DFT (96 atoms): 17 s on one shared H100.", "rev-vdW-DF2 force constants of an adsorbate by finite differences in our DFT code (96 atoms): 518 s on 16 vCPUs (AMD EPYC)."]}